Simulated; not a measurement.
{"formula": "TiVC", "space_group": "I-42d", "property": "relaxed structure and formation energy", "method": {"name": "r²SCAN", "program": "dft", "known_error": "On alloys and other crystals with few anions or none in our tests, it missed measured formation enthalpies by 0.05 eV per atom and volumes by 1.5% on average. Its competing phases and elements may have used one too. Put on one zero, their energies agreed within 0.13 meV per atom in nine of ten, but about one magnetic run in fifty ended in another state."}, "notes": ["A learned potential took the relaxation's first steps, and DFT finished it. No distortion of lower symmetry was looked for, except any that an order of spins or orbitals brings, so the crystal may be unstable against one.", "The hull is built from a list of measured and predicted phases of these elements, in the same method. Most of those were relaxed by a learned potential and then loosely by DFT, which in a few left the potential's cell as it was.", "In our tests the cohesive energies of 22 transition metals missed by 0.4 eV per atom on average, and a compound carries its elements' errors in proportion.", "The states at the Fermi level are averaged over about 0.1 eV.", "The formation energy is relative to ω-Ti (lower in r²SCAN than its usual form), bcc V and graphite.", "Our list of phases has no other structure of this formula, so none was compared."], "structure": {"cell": {"a": 6.899, "c": 6.049}, "sites": [["Ti", "8d", 0.0417, 0.25, 0.125], ["V", "8d", 0.4463, 0.25, 0.125], ["C", "8d", 0.7381, 0.25, 0.125]], "relaxed_in": "r²SCAN", "before_relaxation": {"source": "a calculated one from the Alexandria database", "space_group": "I-42d", "cell": {"a": 6.934, "c": 6.068}, "sites": [["Ti", "8d", 0.0417, 0.25, 0.125], ["V", "8d", 0.4464, 0.25, 0.125], ["C", "8d", 0.7385, 0.25, 0.125]]}}, "values": {"formation_energy_eV_per_atom": -0.628, "energy_above_hull_meV_per_atom": 69, "cohesive_energy_eV_per_atom": 6.28, "band_gap_eV": 0.0, "states_at_fermi_level_per_eV_per_atom": 0.44, "unenhanced_sommerfeld_coefficient_mJ_per_K2_per_mol_of_atoms": 1.05, "density_g_per_cm3": 5.11, "volume_Å3_per_atom": 12.0, "magnetic_order": "none", "dimensions_of_bonding": 3, "is_polar": false, "nearest_neighbours_Å": {"V–C": 2.01, "Ti–C": 2.09}, "neighbours": {"Ti": "3 C at 2.09 Å, 7 V at 2.79 to 3.03 Å and 6 Ti (4 at 2.90 and 2 at 3.50 Å)", "V": "3 C (1 at 2.01 and 2 at 2.03 Å), 7 Ti at 2.79 to 3.03 Å and 4 V at 2.92 Å", "C": "3 V (1 at 2.01 and 2 at 2.03 Å) and 3 Ti at 2.09 Å [CV₃Ti₃ octahedron, angles 85 to 95°]"}, "lowest_mixture_of_other_formulas": [{"formula": "Ti6C5", "space_group": "C2/m", "share_of_atoms": 0.611, "formation_energy_eV_per_atom": -0.984, "structure_is_from": "Alexandria"}, {"formula": "V", "share_of_atoms": 0.222}, {"formula": "V2C", "space_group": "Pnma", "share_of_atoms": 0.167, "formation_energy_eV_per_atom": -0.572, "structure_is_by_analogy": true}], "energy_above_that_mixture_meV_per_atom": 69}, "notes_on_the_results": {"notes": ["The V₂C in the mixture lies 9 meV per atom below a measured form, which is in space group Pbcn (COD 1533881).", "No lower state came from starting with parallel or opposed spins."]}, "run_times": {"relaxation_and_ground_state": ["The learned potential PET-OMat, first guess at the structure, which DFT may not use (12 atoms): 12 s on 4 vCPUs (Intel Xeon).", "r²SCAN single point, 7 runs (12 atoms): from 10 s (6×6×6 k-mesh, light settings) to 25 s (6×6×6 k-mesh, spin-polarised, light settings) on 4 vCPUs (AMD EPYC), summing to 2.1 min.", "r²SCAN single point, 4 runs (spin-polarised, light settings): from 18 s to 29 s (both of those: 24 atoms, 108 k-points) on 16 vCPUs (AMD EPYC), summing to 94 s.", "r²SCAN relaxation (12 atoms, 256 k-points, 5 steps): 8 s on 16 vCPUs (AMD EPYC).", "r²SCAN single point with band energies (12 atoms, 7×7×7 k-mesh, bands at 149 k-points): 13 s on 16 vCPUs (AMD EPYC).", "Together these used 40 vCPU-minutes."]}}